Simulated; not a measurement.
{"formula": "Ti5WAl4", "space_group": "P4/mmm", "property": "plasma frequency and Fermi velocity", "method": {"name": "r²SCAN", "program": "The DFT code and BoltzTraP2 26.3.1", "known_error": "In our tests on 28 metals, its plasma frequencies missed the measured ones by 13% in the median and were mostly too high, most of all in the magnets Fe and FeSn, at 1.7 and 2.6 times the measured."}, "notes": ["BoltzTraP2 interpolated the bands from 450 irreducible k-points. The sums over the Fermi surface are at 300 K, without spin–orbit coupling. The plasma frequency is Drude's, unscreened. All electrons are taken to have one mean free path λ, which isn't calculated. Correlations that make electrons heavier are left out.", "These are the figures of the magnetic order that is given, and can change much with that order.", "The remaining notes are on the crystal's structure and ground state.", "r²SCAN can give a metal moments that are too large, or that the real one lacks, and can choose the wrong order."], "caution": "The crystal's structure or ground state is in some doubt; see the notes after the results.", "structure": {"cell": {"a": 3.287, "c": 14.894}, "sites": [["Ti", "1a", 0, 0, 0], ["Ti", "2g", 0, 0, 0.198], ["Ti", "2g", 0, 0, 0.4031], ["W", "1d", 0.5, 0.5, 0.5], ["Al", "2h", 0.5, 0.5, 0.0978], ["Al", "2h", 0.5, 0.5, 0.3014]], "relaxed_in": "r²SCAN", "starting_structure": "a calculated one from the Alexandria database"}, "values": {"plasma_frequency_eV": 2.41, "rms_fermi_velocity_1e5_m_per_s": 2.59, "resistivity_times_mean_free_path_1e-16_ohm_m2": 24.5, "lowest_plasma_frequency_eV": 0.55, "highest_plasma_frequency_eV": 2.92, "resistivity_times_mean_free_path_along_best_axis_1e-16_ohm_m2": 16.8, "resistivity_times_mean_free_path_along_worst_axis_1e-16_ohm_m2": 267}, "ground_state": {"method": "r²SCAN", "program": "dft", "energy_above_hull_meV_per_atom": 67, "magnetic_order": "antiferromagnetic", "kind_of_order_is_decided_in_this_method": false}, "notes_on_the_results": {"notes": ["The plasma frequency is 2.92 eV in the ab plane and 0.55 along c, with a root mean square of 2.41. On their own k-mesh, these sums have 0.53 states per eV and atom at the Fermi level.", "The resistivity times λ is 16.8 × 10⁻¹⁶ Ω m² in the ab plane and 267 along c, with a harmonic mean of 24.5.", "The remaining notes are on the crystal's structure and ground state.", "The magnetic order is undecided, since the lowest states are too close to rank with confidence."]}, "run_times": {"this_property": ["r²SCAN single point with band energies, 7 runs (20 atoms, 288 k-points, spin-polarised): from 37 s (bands at 42 k-points) to 86 s (bands at 320 k-points) on 16 vCPUs (AMD EPYC), summing to 7.5 min.", "BoltzTraP2, band interpolation and Boltzmann transport, 4 runs (20 atoms, 34 bands): from 5 s (42 irreducible k-points) to 7 s (450 irreducible k-points) on 4 vCPUs (AMD EPYC), summing to 25 s.", "Together these used 2.0 vCPU-hours."]}}